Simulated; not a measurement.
{"formula": "KI", "space_group": "Fm-3m", "property": "the optical frequencies, with the atoms that move in each", "method": {"name": "lattice dynamics at Γ, starting from the crystal as relaxed in rev-vdW-DF2", "program": "VASP 6.6.1", "run_in": "rev-vdW-DF2", "as_run": ["VASP calculated the vibrations at Γ from displacements in rev-vdW-DF2, for the relaxed crystal."], "in_general": "The harmonic frequencies at the zone centre of the primitive cell are calculated in the ground state's own method and magnetic order, for a metal or an insulator. They leave out the longitudinal shift, anharmonicity and the rest of the zone, so they can't show that a crystal is stable. Against 15 or more crystals' measurements, r²SCAN's and HSE06's highest frequency was typically 2 or 3% off, more if soft. Our DFT code gives the force constants, or VASP the forces on displaced atoms, from which our own scripts take them. The scripts impose the crystal's symmetry and the acoustic sum rule, and find the modes."}, "notes": ["VASP calculated the vibrations at Γ from displacements in rev-vdW-DF2, for the relaxed crystal."], "values": {"lowest_optical_vibration_at_Γ_in_cm⁻¹": 105, "highest_vibration_at_Γ_without_the_longitudinal_shift_in_cm⁻¹": 105}, "structure": {"cell": {"a": 7.025}, "sites": [["K", "4a", 0, 0, 0], ["I", "4b", 0.5, 0.5, 0.5]], "relaxed_in": "rev-vdW-DF2", "starting_structure": "a measured one from the Crystallography Open Database"}, "notes_on_the_results": {"notes": ["Optical vibrations at Γ in cm⁻¹: 105 (×3). Its kinetic energy is 76% K and 24% I. In a polar crystal these are the transverse frequencies.", "Each element's frequency in cm⁻¹, if one of its atoms moved in every primitive cell, all in step, with the other atoms held, as a root mean square over sites and directions: K 92 and I 51. The root mean square of all the frequencies at Γ, with the three acoustic ones as zero, is 75 cm⁻¹."]}, "run_times": {"this_calculation": ["VASP, rev-vdW-DF2 forces in one displaced cell for Γ phonons, 2 runs (2 atoms, 5×5×5 k-mesh): 23 to 24 s each on 16 vCPUs (AMD EPYC)."]}}